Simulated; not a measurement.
{"formula": "ZnSO4·7H2O", "space_group": "P2_12_12_1", "property": "formation and cohesive energy", "units": {"formation energy": "eV per atom", "cohesive energy": "eV per atom"}, "notes": ["These energies are for 0 K, without zero-point motion, and without spin–orbit coupling unless their method names it.", "The starting structure is a measured one from the Crystallography Open Database, with 108 atoms in the primitive cell.", "A method without structure_from relaxed the crystal itself. Its time sums all of its runs on this crystal, with any search of magnetic orders. A method with structure_from starts from that ground state, whose runs its time leaves out, and so does one with relaxed_again_from, which then relaxes the crystal by its own method. Runs on elements and free atoms, which many crystals share, are mostly left out too. Machines differ, so like runs' times can differ severalfold. K-points are counted before symmetry."], "calculated": {"the local density approximation": [{"method": "LDA", "program": "our DFT code", "notes": ["Its PAW files were made for PBE, and in tests two programs' LDA formation energies typically differed by 0.01 eV per atom, and by 0.02 in oxides."], "values": {"formation energy": -1.404}, "vCPU_hours": 1.4, "longest_run": "Our DFT code, LDA relaxation (108 atoms, 12 k-points, 10 steps): 58 s on 16 vCPUs (Intel Xeon)"}], "GGAs": [{"method": "BLYP", "program": "our DFT code", "values": {"formation energy": -1.05}, "vCPU_hours": 1.6, "longest_run": "Our DFT code, BLYP single point (108 atoms, 12 k-points, spin-polarised): 83 s on 16 vCPUs (Intel Xeon)"}, {"method": "PBE", "program": "our DFT code", "values": {"formation energy": -1.122}, "vCPU_hours": 2.9, "longest_run": "Our DFT code, PBE single point with band energies (108 atoms, 12 k-points, bands at 47 k-points): 4.3 min on 16 vCPUs (Intel Xeon)"}, {"method": "PBEsol", "program": "our DFT code", "values": {"formation energy": -1.215}, "vCPU_hours": 2.0, "longest_run": "Our DFT code, PBEsol single point (108 atoms, 12 k-points, spin-polarised): 84 s on 16 vCPUs (Intel Xeon)"}, {"method": "revPBE", "program": "our DFT code", "values": {"formation energy": -1.004}, "vCPU_hours": 1.3, "longest_run": "Our DFT code, revPBE single point with band energies (108 atoms, 8 k-points, bands at 47 k-points): 50 s on 16 vCPUs (AMD EPYC)"}, {"method": "RPBE", "program": "our DFT code", "values": {"formation energy": -1.004}, "vCPU_hours": 1.4, "longest_run": "Our DFT code, RPBE single point (108 atoms, 12 k-points, spin-polarised): 45 s on 16 vCPUs (AMD EPYC)"}], "GGAs with dispersion forces": [{"method": "BEEF-vdW", "program": "VASP 6.6.1", "values": {"formation energy": -1.053}}, {"method": "optB86b-vdW", "program": "VASP 6.6.1", "values": {"formation energy": -1.149}}, {"method": "optB88-vdW", "program": "VASP 6.6.1", "values": {"formation energy": -1.149}}, {"method": "PBE+D3", "program": "our DFT code", "values": {"formation energy": -1.161}, "vCPU_hours": 0.99, "longest_run": "Our DFT code, PBE+D3 single point with band energies (108 atoms, 12 k-points, bands at 46 k-points): 48 s on 16 vCPUs (Intel Xeon)"}, {"method": "rev-vdW-DF2", "program": "VASP 6.6.1", "values": {"formation energy": -1.143}}, {"method": "revPBE+D3", "program": "our DFT code", "values": {"formation energy": -1.079}, "vCPU_hours": 1.2, "longest_run": "Our DFT code, revPBE+D3 relaxation (108 atoms, 12 k-points, 8 steps): 60 s on 16 vCPUs (Intel Xeon)"}, {"method": "rVV10", "program": "VASP 6.6.1", "values": {"formation energy": -1.159}}, {"method": "vdW-DF-cx", "program": "VASP 6.6.1", "values": {"formation energy": -1.131}}, {"method": "vdW-DF2", "program": "VASP 6.6.1", "values": {"formation energy": -1.072}}, {"method": "vdW-DF3-opt2", "program": "VASP 6.6.1", "values": {"formation energy": -1.173}}], "meta-GGAs": [{"method": "LAK", "program": "VASP 6.6.1", "values": {"formation energy": -1.207}}, {"method": "MS2", "program": "VASP 6.6.1", "values": {"formation energy": -1.087}}, {"method": "revTPSS", "program": "VASP 6.6.1", "notes": ["In our tests this functional took one or more elements, which it isn't run on, to energies that seem too low by over 0.1 eV per atom. A compound could do the same."], "values": {"formation energy": -0.982}}, {"method": "r²SCAN", "program": "our DFT code", "values": {"formation energy": -1.175, "cohesive energy": 3.71}, "vCPU_hours": 1.5, "longest_run": "Our DFT code, r²SCAN single point with band energies (108 atoms, 12 k-points, bands at 46 k-points): 65 s on 16 vCPUs (Intel Xeon)"}, {"method": "r²SCAN", "program": "VASP 6.6.1", "values": {"formation energy": -1.174, "cohesive energy": 3.69}}, {"method": "r²SCAN+D3", "program": "our DFT code", "values": {"formation energy": -1.196}, "vCPU_hours": 1.9, "longest_run": "Our DFT code, r²SCAN+D3 single point with band energies (108 atoms, 12 k-points, bands at 46 k-points): 1.9 min on 16 vCPUs (Intel Xeon)"}, {"method": "r²SCAN+D4", "program": "our DFT code", "values": {"formation energy": -1.195}, "vCPU_hours": 2.0, "longest_run": "Our DFT code, r²SCAN+D4 relaxation (108 atoms, 54 k-points, 2 steps): 1.8 min on 16 vCPUs (Intel Xeon)"}, {"method": "r²SCAN+rVV10", "program": "our DFT code", "values": {"formation energy": -1.204, "cohesive energy": 3.75}, "vCPU_hours": 1.3, "longest_run": "Our DFT code, r²SCAN+rVV10 single point with band energies (108 atoms, 12 k-points, bands at 45 k-points): 49 s on 16 vCPUs (AMD EPYC)"}, {"method": "SCAN", "program": "VASP 6.6.1", "values": {"formation energy": -1.194}}], "hybrid functionals": [{"method": "B3LYP", "program": "our DFT code", "values": {"formation energy": -1.134}, "vCPU_hours": 3.5, "longest_run": "Our DFT code, r²SCAN single point with band energies (108 atoms, 12 k-points, bands at 10 k-points): 1.9 min on 16 vCPUs (Intel Xeon)"}, {"method": "HSE06+D3", "program": "our DFT code", "values": {"formation energy": -1.204}, "vCPU_hours": 2.8, "longest_run": "Our DFT code, HSE06+D3 relaxation (108 atoms, 4 k-points, 7 steps): 88 s on 32 vCPUs (Intel Xeon)"}, {"method": "HSEsol", "program": "our DFT code", "values": {"formation energy": -1.246}, "vCPU_hours": 14, "longest_run": "Our DFT code, HSEsol relaxation (108 atoms, 4 k-points, 8 steps): 21 min on 32 vCPUs (AMD EPYC)"}, {"method": "PBE0", "program": "our DFT code", "values": {"formation energy": -1.176}, "vCPU_hours": 3.5, "longest_run": "Our DFT code, PBE0 relaxation (108 atoms, 4 k-points, 7 steps): 94 s on 32 vCPUs (Intel Xeon)"}, {"method": "r²SCAN0", "program": "our DFT code", "values": {"formation energy": -1.212}, "vCPU_hours": 3.4, "longest_run": "Our DFT code, r²SCAN0 relaxation (108 atoms, 4 k-points, 6 steps): 2.2 min on 32 vCPUs (AMD EPYC)"}, {"method": "r²SCANh", "program": "our DFT code", "values": {"formation energy": -1.19}, "vCPU_hours": 2.7, "longest_run": "Our DFT code, r²SCANh relaxation (108 atoms, 4 k-points, 6 steps): 73 s on 32 vCPUs (Intel Xeon)"}]}, "without_a_value": [{"methods": ["AM05 in VASP"], "why": "It ran, and gave no value of this that we count. Its report says: Elemental S couldn't be calculated in AM05, so there is no formation energy."}, {"methods": ["OFR2 in VASP"], "why": "Our set-up doesn't run it."}]}